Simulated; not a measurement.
{"conductor": "Ru (hcp)", "grain_boundary": "asymmetric 70° boundary (10 -6 -4 1)/(8 -6 -2 -9)", "guest": "O", "series": ["One O atom in each repeat of the asymmetric 70° boundary (10 -6 -4 1)/(8 -6 -2 -9) of Ru (hcp)"], "method_of_the_energies": "Plane-wave PAW DFT in our DFT code, at 0 K, without vibrations or spin–orbit coupling. The periodic cell has 238 atoms, and two boundaries about 16 Å apart, which an inversion makes alike. r²SCAN relaxed its atoms (to 0.015 eV/Å, on a coarser mesh, and without the program's test for saddles) and its third vector. The energies are single points on a mesh of 20 k-points in the whole zone, in a single layer along the normal, with a Gaussian smearing of 0.15 eV extrapolated to none, and with the search for lower electronic states on. Those in PBEsol and RPBE are on r²SCAN's structures, scaled evenly to each method's own bulk volume. The plane waves fade out smoothly around 540 eV in r²SCAN, 510 eV in PBEsol and 510 eV in RPBE. The segregation energy is the cost of moving the guest to the boundary from the perfect crystal, so a negative one favours the boundary. In the perfect crystal the guest has the lowest of 3 forms that r²SCAN relaxed, in holes that a learned potential proposed or in an atom's place. That cell is fixed, and has 144 sites and 66 k-points. Any of the host's atoms that are gained or lost count at the bulk's energy. The clean boundary has the same cutoffs and k-points.", "method_of_the_resistance": "Landauer transmission at zero bias between two semi-infinite perfect crystals, from plane-wave PAW DFT in our DFT code, in r²SCAN, PBEsol and LAK (the meta-GGA of Lebeda, Aschebrock and Kümmel), all on one structure. The junction's potential comes from a slab of 344 atoms, with about 15 Å or more of each crystal, k-points that span 38 Å or more, a Gaussian smearing of 0.1 eV and no search for lower electronic states. Each crystal's potential comes from a bulk run of its own. The plane waves fade out smoothly around 540 eV in r²SCAN, 510 eV in PBEsol and 570 eV in LAK. The conductance per area, G, is averaged over the electrons' energies at 300 K, with the atoms at rest, and is summed over 52 inequivalent k-points in r²SCAN, on a fixed mesh of 10×10. With G₁ and G₂ the perfect crystals' ballistic conductances, the specific resistance is 1/G − (1/G₁ + 1/G₂)/2, a formula that takes the arriving electrons' directions to be randomised. 1 fΩ m² is 10⁻¹⁵ Ω m². The junction is one boundary of the periodic cell, cut midway to the next on each side, and not relaxed again. The program's second, refined self-consistent run was left out.", "structure_found_by": "The clean boundary is the lowest that r²SCAN relaxed after a search on learned potentials. The learned potential PET-MAD relaxed one O atom in each of 152 of the boundary's holes, which gave 137 unlike sites that lie within 4 Å of its plane and beside a disturbed atom. This series takes that potential's three lowest, and others spread evenly over its ranks. This one was number 2 from the lowest, and r²SCAN relaxed it, with no annealing. The guests repeat with the cell.", "tests": "For three lone O and C atoms at such boundaries in Ru and Cu, finer meshes at the boundary changed the segregation energy by at most 0.025 eV (2.5%). A finer sum over k-points, with 15 Å of each crystal in place of 11, changed the added resistance by at most 3% of itself. Thicker grains weren't tested with a guest. Without one, grains about 1.7 times as thick changed the resistance by 7% in MoSi2, by 4% in Cu and by under 2% in seven other conductors. On 15 ordered grain boundaries in 11 conductors, 25 Å of each crystal in the slab changed the resistance by at most 0.5%. As a second code, SIESTA with TBtrans repeated 21 of our smaller general boundaries and faults in PBEsol, on the same structures and by the same formula. Of those, 9 had guests, and all were drawn at random. Our DFT code's whole resistance differed from SIESTA's by a median 0.9%, and by at most 19%.", "lab_check": "We found no usable measurement of what a known amount of an impurity adds to a boundary's resistance. On elemental metals' clean boundaries this method missed its lab check, as in earlier studies, since real polycrystals resisted up to several times as much. These energies haven't been compared with measurements.", "geometry": {"chosen": "At random, from the boundaries with unlike planes on the two sides that fit a small periodic cell, are turned by over 15° and lie over 10° from a symmetric one. It stands for a general boundary, but isn't a draw from a real film's.", "lower grain": {"plane": "(10 -6 -4 1)", "along_x": "[0 -1 1 -2]"}, "upper grain": {"plane": "(8 -6 -2 -9)", "along_x": "[-2 -5 7 0]"}, "disorientation_deg": 70, "that_smallest_equivalent_rotation's_axis_from_the_boundary's_normal_deg": 36, "largest_strain_of_either_grain_in_the_plane_percent": 0.14, "r²SCAN_lattice_constants_A": [2.704, 2.704, 4.262]}, "guests_per_nm2": 0.99, "segregation_energy_eV": {"r²SCAN": -2.48, "PBEsol": -2.56, "RPBE": -2.31}, "resistance": {"r²SCAN": {"specific_resistance_fOhm_m2": 0.824, "conductance_per_fOhm_m2": 0.6859, "perfect_crystal's_ballistic_conductance_per_fOhm_m2": {"lower grain": 1.48, "upper grain": 1.69}, "percent_of_channels_reflected": {"lower grain": 53.7, "upper grain": 59.3}, "percent_that_must_reflect_for_want_of_a_channel_at_the_same_wavevector_of_this_cell": {"lower grain": 0.0, "upper grain": 12.0}, "change_in_the_resistance_on_every_other_k_point_percent": 0.3}, "PBEsol": {"specific_resistance_fOhm_m2": 0.827, "conductance_per_fOhm_m2": 0.6834, "perfect_crystal's_ballistic_conductance_per_fOhm_m2": {"lower grain": 1.48, "upper grain": 1.68}, "percent_of_channels_reflected": {"lower grain": 53.7, "upper grain": 59.3}, "percent_that_must_reflect_for_want_of_a_channel_at_the_same_wavevector_of_this_cell": {"lower grain": 0.0, "upper grain": 13.0}, "change_in_the_resistance_on_every_other_k_point_percent": 0.0}, "LAK": {"specific_resistance_fOhm_m2": 0.831, "conductance_per_fOhm_m2": 0.6829, "perfect_crystal's_ballistic_conductance_per_fOhm_m2": {"lower grain": 1.48, "upper grain": 1.69}, "percent_of_channels_reflected": {"lower grain": 54.0, "upper grain": 59.5}, "percent_that_must_reflect_for_want_of_a_channel_at_the_same_wavevector_of_this_cell": {"lower grain": 0.0, "upper grain": 12.0}, "change_in_the_resistance_on_every_other_k_point_percent": 0.2}}, "its_range_across_methods_as_percent_of_their_mean": 0.9, "resistivity_that_one_such_boundary_across_a_line_every_10_nm_would_add_uOhm_cm": {"r²SCAN": 8.24, "PBEsol": 8.27, "LAK": 8.31}, "the_clean_boundary": {"r²SCAN_energy_J_m2": 2.21, "specific_resistance_fOhm_m2": {"r²SCAN": 0.76, "PBEsol": 0.763, "LAK": 0.765}}, "added_resistance": {"fOhm_m2": {"r²SCAN": 0.065, "PBEsol": 0.064, "LAK": 0.066}, "as_percent_of_the_clean": {"r²SCAN": 8.5, "PBEsol": 8.4, "LAK": 8.6}, "agreement": "Every method has the resistance rise.", "fOhm_m2_on_every_other_k_point": {"r²SCAN": 0.064, "PBEsol": 0.064, "LAK": 0.065}}, "the_boundary": {"about": "In r²SCAN, against the perfect crystal with as many atoms. An atom is disturbed if its dozen or so nearest neighbours lie, as a root mean square, over 0.26 Å from their places on either side. Those counts, the distances and the holes are of the host's atoms alone. A guest's neighbours reach to 1.25 times its shortest bond to another element, allowing for the atoms' sizes.", "guests": [{"height_over_the_boundary's_plane_A": -0.1, "neighbours_A": [["Ru", 1.97], ["Ru", 2.03], ["Ru", 2.04], ["Ru", 2.06]], "Voronoi_volume_A3": 11.6, "Bader_charge_e": -0.98}], "the_guest_in_the_bulk": {"sort": "an added atom", "neighbours_A": [["Ru", 1.88], ["Ru", 1.91], ["Ru", 1.91], ["Ru", 1.91]], "Voronoi_volume_A3": 9.9, "Bader_charge_e": -0.98}, "farthest_that_a_host_atom_moved_A": 0.22, "with_the_guests": {"repeat's_area_A2": 100.7, "excess_volume_A3_per_A2": 0.34, "disturbed_atoms_per_nm2": 38.7, "thickness_of_their_layer_A": 6.9, "change_in_pairs_within_3.24_A_per_nm2": {"Ru–Ru": -17.9}, "shortest_distances_A": {"Ru–Ru": {"here": 2.4, "in_the_bulk": 2.64}}, "roomiest_hole's_distance_to_its_atoms_A": {"here": 2.13, "in_the_bulk": 1.89}}, "clean": {"repeat's_area_A2": 100.7, "excess_volume_A3_per_A2": 0.29, "disturbed_atoms_per_nm2": 38.7, "thickness_of_their_layer_A": 6.9, "change_in_pairs_within_3.24_A_per_nm2": {"Ru–Ru": -16.9}, "shortest_distances_A": {"Ru–Ru": {"here": 2.39, "in_the_bulk": 2.64}}, "roomiest_hole's_distance_to_its_atoms_A": {"here": 2.11, "in_the_bulk": 1.89}}}, "structure": {"repeat_in_the_plane_A": [[9.7382, 0.0, 0.0], [4.1066, 10.3436, 0.0]], "lower_crystal": {"fills_the_heights_below_A": -0.134, "vectors_A": [[-9.7382, 0.0, 0.0], [-4.1066, -10.3436, 0.0], [-3.7427, -2.0334, 0.2681]], "atoms_A": [["Ru", 5.054, 1.687, -1.586], ["Ru", 3.558, 0.169, -0.022]]}, "atoms_between_A": [["Ru", 3.566, 0.165, -0.032], ["Ru", 10.279, 10.178, 0.032], ["Ru", 3.909, 8.487, 0.289], ["Ru", 6.544, 8.135, 0.318], ["Ru", 9.916, 6.443, 0.539], ["Ru", 2.801, 6.115, 0.567], ["Ru", 6.174, 4.418, 0.781], ["Ru", 8.794, 4.073, 0.798], ["Ru", 2.45, 2.377, 1.019], ["Ru", 5.062, 2.042, 1.082], ["Ru", 8.417, 0.348, 1.317], ["Ru", 1.32, 0.008, 1.345], ["Ru", 8.786, 8.665, 1.607], ["Ru", 11.405, 8.321, 1.674], ["Ru", 5.029, 6.625, 1.889], ["Ru", 7.66, 6.282, 1.924], ["Ru", 11.052, 4.592, 2.089], ["Ru", 3.931, 4.256, 2.14], ["Ru", 9.943, 2.197, 2.387], ["Ru", 7.311, 2.55, 2.403], ["Ru", 3.553, 0.506, 2.662], ["Ru", 6.169, 0.195, 2.706], ["Ru", 3.912, 8.85, 2.933], ["Ru", 6.501, 8.488, 2.988], ["Ru", 9.938, 6.796, 3.245], ["Ru", 2.792, 6.493, 3.285], ["Ru", 8.82, 4.404, 3.442], ["Ru", 6.181, 4.759, 3.479], ["Ru", 2.45, 2.703, 3.722], ["Ru", 5.06, 2.401, 3.738], ["Ru", 8.405, 0.703, 3.945], ["Ru", 1.328, 0.355, 3.987], ["Ru", 8.84, 8.976, 4.212], ["Ru", 11.423, 8.709, 4.419], ["Ru", 7.63, 6.633, 4.535], ["Ru", 5.039, 7.05, 4.649], ["Ru", 3.939, 4.625, 4.754], ["Ru", 11.021, 4.871, 4.758], ["Ru", 9.963, 2.502, 4.989], ["Ru", 7.308, 2.926, 5.069], ["Ru", 3.532, 0.796, 5.287], ["Ru", 6.164, 0.561, 5.436], ["Ru", 12.271, 6.771, 5.968], ["Ru", 6.915, 8.659, 5.976], ["Ru", 8.779, 4.869, 5.981], ["Ru", 9.742, 7.276, 6.011], ["Ru", 6.152, 5.241, 6.247], ["Ru", 5.024, 2.899, 6.268], ["Ru", 8.603, 0.188, 6.457], ["Ru", 2.349, 2.889, 6.502], ["Ru", 1.325, 0.313, 6.6], ["Ru", 4.376, 8.397, 6.729], ["O", 4.712, 0.26, 6.866], ["Ru", 3.684, 4.99, 7.192], ["Ru", 9.551, 2.478, 7.375], ["Ru", 11.401, 8.677, 7.41], ["Ru", 10.8, 4.955, 7.465], ["Ru", 7.019, 1.968, 7.698], ["Ru", 7.721, 6.838, 7.852], ["Ru", 8.882, 9.088, 8.121], ["Ru", 7.993, 4.317, 8.181], ["Ru", 4.315, 1.643, 8.302], ["Ru", 5.158, 6.578, 8.514], ["Ru", 6.225, 8.95, 8.563], ["Ru", 5.518, 3.949, 8.616], ["Ru", 1.712, 1.332, 8.798], ["Ru", 12.182, 6.31, 9.052], ["Ru", 2.787, 3.63, 9.102], ["Ru", 8.828, 0.887, 9.244], ["Ru", 3.599, 8.611, 9.306], ["Ru", 9.562, 5.877, 9.574], ["Ru", 9.982, 3.265, 9.712], ["Ru", 6.208, 0.506, 9.795], ["Ru", 10.693, 8.275, 9.842], ["Ru", 6.934, 5.515, 10.145], ["Ru", 7.336, 2.823, 10.202], ["Ru", 3.576, 0.11, 10.335], ["Ru", 8.058, 7.883, 10.344], ["Ru", 4.331, 5.161, 10.626], ["Ru", 4.707, 2.486, 10.708], ["Ru", 5.088, 10.128, 10.85], ["Ru", 5.457, 7.539, 10.934], ["Ru", 11.474, 4.796, 11.191], ["Ru", 2.104, 2.146, 11.274], ["Ru", 12.186, 9.746, 11.422], ["Ru", 2.841, 7.166, 11.489], ["Ru", 8.834, 4.416, 11.722], ["Ru", 9.216, 1.767, 11.76], ["Ru", 9.557, 9.387, 11.956], ["Ru", 9.951, 6.788, 12.012], ["Ru", 6.208, 4.038, 12.264], ["Ru", 6.577, 1.392, 12.283], ["Ru", 6.952, 9.02, 12.489], ["Ru", 7.332, 6.418, 12.563], ["Ru", 3.595, 3.668, 12.787], ["Ru", 3.966, 1.042, 12.829], ["Ru", 4.331, 8.666, 13.045], ["Ru", 4.71, 6.054, 13.082], ["Ru", 10.698, 3.303, 13.324], ["Ru", 1.343, 0.679, 13.356], ["Ru", 11.446, 8.293, 13.578], ["Ru", 11.824, 5.679, 13.632], ["Ru", 8.078, 2.921, 13.847], ["Ru", 8.458, 0.303, 13.897], ["Ru", 8.826, 7.92, 14.119], ["Ru", 9.204, 5.31, 14.165], ["Ru", 5.461, 2.562, 14.39], ["Ru", 9.943, 10.284, 14.43], ["Ru", 6.201, 7.556, 14.655], ["Ru", 6.58, 4.94, 14.7], ["Ru", 2.84, 2.194, 14.925], ["Ru", 7.321, 9.913, 14.965], ["Ru", 3.583, 7.182, 15.186], ["Ru", 3.961, 4.569, 15.238], ["Ru", 9.955, 1.825, 15.459], ["Ru", 4.7, 9.554, 15.504], ["Ru", 10.697, 6.816, 15.725], ["Ru", 11.076, 4.202, 15.769], ["Ru", 7.334, 1.458, 15.999], ["Ru", 11.817, 9.184, 16.041]], "upper_crystal": {"fills_the_heights_above_A": 16.15, "vectors_A": [[-9.7382, 0.0, 0.0], [-4.1066, -10.3436, 0.0], [0.7426, 4.988, 0.2679]], "atoms_A": [["Ru", 8.076, 6.446, 16.262], ["Ru", 8.454, 3.83, 16.306]]}}, "run_times": ["relaxations of the guest in the boundary's holes, on the learned potential PET-MAD (238 atoms): 637 s on 32 vCPUs (AMD EPYC).", "r²SCAN relaxation of the boundary with its guest, in our DFT code (238 atoms): 23 s on one H200.", "r²SCAN single points of the grains' perfect crystals, in our DFT code, 2 runs (2 atoms): 10 to 12 s each on one H200.", "r²SCAN relaxation of the clean boundary, in our DFT code (236 atoms): 16 s on one H200.", "relaxations of the guest in the perfect crystal's holes, on the learned potential PET-MAD (145 atoms): 95 s on 16 vCPUs (Intel Xeon).", "r²SCAN relaxation of the guest in the perfect crystal, in our DFT code, 3 runs (144 to 145 atoms): 184 to 344 s each on 16 vCPUs (AMD EPYC).", "r²SCAN single point of the perfect supercell, in our DFT code (144 atoms): 56 s on 16 vCPUs (AMD EPYC).", "r²SCAN single point of the guest in the perfect crystal, in our DFT code (145 atoms): 90 s on one H200.", "r²SCAN single point of the perfect supercell, in our DFT code (144 atoms): 72 s on one H200.", "PBEsol relaxation of the bulk, in our DFT code (2 atoms): 8 s on 16 vCPUs (AMD EPYC).", "PBEsol single point of the guest in the perfect crystal, in our DFT code (145 atoms): 56 s on one H200.", "PBEsol single point of the perfect supercell, in our DFT code (144 atoms): 40 s on one H200.", "RPBE relaxation of the bulk, in our DFT code (2 atoms): 9 s on 16 vCPUs (AMD EPYC).", "RPBE single point of the guest in the perfect crystal, in our DFT code (145 atoms): 57 s on one H200.", "RPBE single point of the perfect supercell, in our DFT code (144 atoms): 44 s on one H200.", "r²SCAN single point of the bicrystal with its guests, in our DFT code (238 atoms): 91 s on one H200.", "PBEsol single point of the bicrystal with its guests, in our DFT code (238 atoms): 47 s on one H200.", "PBEsol single points of the grains' perfect crystals, in our DFT code (2 atoms): 13 s on one H200.", "RPBE single point of the bicrystal with its guests, in our DFT code (238 atoms): 49 s on one H200.", "RPBE single points of the grains' perfect crystals, in our DFT code (2 atoms): 9 s on one H200.", "r²SCAN single point of the bicrystal, in our DFT code (236 atoms): 90 s on one H200.", "PBEsol single point of the bicrystal, in our DFT code (236 atoms): 50 s on one H200.", "RPBE single point of the bicrystal, in our DFT code (236 atoms): 46 s on one H200.", "r²SCAN transmission in our DFT code, 2 runs (343 to 344 atoms): 297 to 301 s each on one H200.", "PBEsol transmission in our DFT code, 2 runs (343 to 344 atoms): 279 to 283 s each on one H200.", "LAK transmission in our DFT code (344 atoms): 363 s on one H100.", "LAK transmission in our DFT code (343 atoms): 324 s on one H200.", "r²SCAN relaxation of the boundary with its guests taken out again, in our DFT code (236 atoms): 18 s on one H200."]}